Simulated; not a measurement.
{"formula": "Rb2GeS3", "space_group": "C2/m", "property": "lattice thermal conductivity", "of": {"temperature_K": 300}, "method": {"name": "the phonons' Boltzmann equation with three-phonon, four-phonon and isotope scattering, and wave-like tunnelling between branches, on forces from r²SCAN+rVV10", "program": "The DFT code, phono3py 4.13 and FourPhonon 1.3, with our own scripts for the force constants", "known_error": "In our test of r²SCAN near 300 K on 7 crystals with such strongly damped phonons, it was typically a factor of 1.4 from the measured value, and mostly too low."}, "notes": ["The conductivity is a mean over directions, for the perfect lattice as it is at 0 K, whether or not that survives to this temperature.", "The force constants were fitted to the forces in 118 randomly displaced supercells, with Born charges found by perturbation theory with r²SCAN.", "The strongest bonds set the cubic forces' share, which says little of a loosely held atom.", "The carriers' medians are weighted by the heat that each mode carries, and that of the free path needn't be the product of the other two. These medians follow whichever modes still carry the heat, so more scattering can raise them.", "Branches are counted from the lowest at each wavevector.", "The phonons' mesh has 770 wavevectors, and a listed mode's share of the heat is that of all its equivalent wavevectors together. The modes nearest Γ also stand for the longer waves that the mesh misses, so their shares, and those of the lowest frequencies, depend on the mesh. The four-phonon rates are sampled at random, so the lifetime and share of a mode that is scattered mostly that way can be far off.", "Tunnelling between branches is in the conductivity, and is left out of the shares of the heat and of the medians.", "An element's sites are numbered in the order in which the structure lists them.", "Wavevectors q are in the reciprocal axes of the conventional cell.", "The remaining notes are on the crystal's structure and ground state.", "The gap in r²SCAN+rVV10 is typically 20 to 30% too narrow, by our tests."], "caution": "Some of these results are doubtful; see the notes after them.", "structure": {"cell": {"a": 13.328, "b": 6.864, "c": 9.581, "beta": 124.89}, "sites": [["Rb", "4i", 0.082, 0, 0.3626], ["Rb", "4i", 0.3059, 0, 0.1844], ["Ge", "4i", 0.3804, 0, 0.8144], ["S", "4g", 0, 0.2552, 0], ["S", "4i", 0.2035, 0, 0.7739], ["S", "4i", 0.3873, 0, 0.5949]], "relaxed_in": "r²SCAN+rVV10", "starting_structure": "a measured one from the Crystallography Open Database"}, "values": {"conductivity_W_per_m_K": 0.7, "conductivity_by_axis_W_per_m_K": {"a": 0.59, "b": 0.88, "c": 0.54}, "principal_conductivities_W_per_m_K": [0.53, 0.69, 0.88], "isotopically_pure_conductivity_W_per_m_K": 0.71, "conductivity_in_100_nm_grains_W_per_m_K": 0.63, "conductivity_by_axis_within_one_100_nm_grain_W_per_m_K": {"a": 0.53, "b": 0.78, "c": 0.47}, "frequency_below_which_heat_is_carried_in_100_nm_grains_cm-1": {"50%": 34, "90%": 91}, "percent_of_heat_by_the_lowest_three_branches_in_100_nm_grains": 63, "lattice_thermal_diffusivity_mm2_per_s": 0.55, "isochoric_heat_capacity_MJ_per_m3_K": 1.28, "heat_carriers": {"median_free_path_nm": 6.7, "median_speed_km_per_s": 1.8, "median_lifetime_ps": 3.5, "percent_of_heat_capacity_that_carries_half_the_heat": 1.5}, "frequency_below_which_heat_is_carried_cm-1": {"50%": 33, "90%": 84}, "percent_of_heat_by_frequency_cm-1": {"0 to 50": 74, "50 to 100": 19, "100 to 150": 1, "150 to 200": 0, "200 to 250": 0, "250 to 300": 0, "300 to 350": 2, "over 350": 4}, "percent_of_heat_by_branch": {"1": 20, "2": 26, "3": 21, "4": 6, "5": 3, "6": 3, "7 to 36": 21}, "modes_that_carry_the_most_heat": [{"branch": 3, "at": "q = (1/5, 1/11, −1/7)", "equivalent_wavevectors": 4, "frequency_cm-1": 20, "speed_km_per_s": 2.9, "lifetime_ps": 21, "percent_of_heat": 3.0}, {"branch": 3, "at": "q = (0, 1/11, 0)", "equivalent_wavevectors": 2, "frequency_cm-1": 17, "speed_km_per_s": 3.7, "lifetime_ps": 20, "percent_of_heat": 2.2}, {"branch": 2, "at": "q = (0, 1/11, 0)", "equivalent_wavevectors": 2, "frequency_cm-1": 6, "speed_km_per_s": 1.4, "lifetime_ps": 100, "percent_of_heat": 1.6}, {"branch": 1, "at": "q = (1/5, 0, −1/7)", "equivalent_wavevectors": 2, "frequency_cm-1": 7, "speed_km_per_s": 1.4, "lifetime_ps": 82, "percent_of_heat": 1.6}, {"branch": 2, "at": "q = (1/5, 1/11, 0)", "equivalent_wavevectors": 4, "frequency_cm-1": 17, "speed_km_per_s": 3.1, "lifetime_ps": 8.4, "percent_of_heat": 1.5}, {"branch": 3, "at": "q = (1/5, 0, 0)", "equivalent_wavevectors": 2, "frequency_cm-1": 23, "speed_km_per_s": 3.6, "lifetime_ps": 10, "percent_of_heat": 1.4}, {"branch": 3, "at": "q = (1/5, 0, −1/7)", "equivalent_wavevectors": 2, "frequency_cm-1": 17, "speed_km_per_s": 3.1, "lifetime_ps": 14, "percent_of_heat": 1.4}, {"branch": 2, "at": "q = (1/5, 0, 0)", "equivalent_wavevectors": 2, "frequency_cm-1": 11, "speed_km_per_s": 2.1, "lifetime_ps": 26, "percent_of_heat": 1.3}], "heat_capacity_weighted_anharmonic_linewidth_percent_of_frequency": 6.0, "cubic_forces_at_classical_thermal_displacements_percent_of_harmonic": 21, "four_phonon_percent_of_heat_carrying_phonons_scattering": 26, "tunnelling_percent_of_conductivity": 22}, "ground_state": {"method": "r²SCAN+rVV10", "program": "dft", "energy_above_hull_meV_per_atom": 0, "magnetic_order": "none"}, "notes_on_the_results": {"notes": ["The direction of the lowest principal value lies 18° from c.", "The conductivity would be 33% higher without four-phonon scattering, and 2% lower in the relaxation-time approximation.", "Our own correction for the longest sound waves, which phono3py's mesh samples poorly, gives 8% of the conductivity.", "The grains' walls are taken to scatter every phonon. The conductivity in grains includes 0.15 W/(m K) of tunnelling, which was calculated again with the walls' scattering added to the modes' widths. The values by axis within one grain include tunnelling.", "Tunnelling isn't calculated again for the mean values without four-phonon scattering and with one isotope of each element, but is held at 0.15 W/(m K).", "By the fitted force constants, the lowest optical mode at Γ is 30 cm⁻¹, moving the atoms mostly along b, with 50% of its kinetic energy on Rb (49% on Rb2) and 44% on S (29% on S2 and 16% on S1); and the lowest mode of the waves that double the cell, at q = (0, 0, 1/2), is 20 cm⁻¹, moving the atoms mostly along b, with 51% of its kinetic energy on Rb (38% on Rb2 and 13% on Rb1) and 40% on S (24% on S2 and 12% on S1). Under 40 cm⁻¹ the fit can be off by tens of cm⁻¹, and can hide a weak instability. A mode can be low because its atoms are heavy, so these shares needn't show which atom is held most loosely.", "At 300 K its phonons are strongly damped. Heat then also shifts their frequencies, which is left out, and can change the value by a third or more.", "A separate calculation of its harmonic spectrum, by frozen waves, found no imaginary mode at its own wavevectors.", "The remaining notes are on the crystal's structure and ground state.", "Learned potentials relaxed some other structures of this formula and put them higher, and DFT didn't calculate them, so one may still be lower."]}, "run_times": {"this_property": ["Drawing of randomly displaced supercells: 1 s on 4 vCPUs (Intel Xeon).", "r²SCAN+rVV10 single point, 88 runs: from 13 s (36 atoms, 6 k-points) to 2.2 min (60 atoms, 4 k-points) on 4 vCPUs, summing to 48 min.", "r²SCAN+rVV10 single point, 24 runs: from 8 s (36 atoms, 6 k-points) to 49 s (60 atoms, 9 k-points) on 16 vCPUs, summing to 7.7 min.", "r²SCAN+rVV10 single point, 10 runs (60 atoms, 6 k-points): 3 to 4 s each on one H100 GPU, summing to 31 s.", "r²SCAN DFPT permittivity and Born charges with their ground state (12 atoms, 45 k-points, further k-points of its own for the field's response): 94 s on 4 vCPUs (Intel Xeon Platinum 8488C).", "phono3py and FourPhonon, phonon Boltzmann transport with three-phonon scattering and randomly sampled four-phonon processes, after a fit of force constants to given forces (12 atoms, 770 three-phonon q-points): 7.1 min on 16 vCPUs (AMD EPYC).", "Together these used 7.3 vCPU-hours and 31 s of an H100."]}}